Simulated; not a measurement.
{"formula": "YZrSb", "space_group": "I4/mmm", "property": "electron–phonon coupling and superconductivity", "method": {"name": "An attempt at harmonic phonons and their coupling to the electrons by linear response in r²SCAN, without spin–orbit coupling, and then at the isotropic Eliashberg equations, with an assumed μ* of 0.13, the conventional value (arXiv:cond-mat/9604124), which we take at the phonons' root mean square energy", "program": "dft", "known_error": "In our tests on 39 superconductors it gave 0.3 to 5.5 times the measured transition temperature, and typically 1.3 times, on 20 its λ was typically 1.5 times the value inferred from experiment, and a few metals that hardly superconduct, or don't, got transitions of up to 12 K."}, "notes": ["Spin fluctuations are left out, and if they are strong here they would lower the transition, or remove it.", "The second relaxation and the linear response have no dispersion forces.", "The remaining notes are on the crystal's structure and ground state.", "A real form can lie above another if it is made at high pressure or temperature. DFT can also misrank two forms, as r²SCAN puts rutile above anatase, and hcp Co above bcc."], "caution": "Some of these results are doubtful; see the notes after them.", "structure": {"cell": {"a": 4.261, "c": 16.618}, "sites": [["Y", "4e", 0, 0, 0.177], ["Zr", "4c", 0, 0.5, 0], ["Sb", "4e", 0, 0, 0.3676]], "relaxed_in": "r²SCAN+rVV10", "starting_structure": "a calculated one from the Materials Project"}, "values": {"electron_phonon_coupling_lambda": null, "superconducting_temperature_K": null}, "ground_state": {"method": "r²SCAN+rVV10", "program": "dft", "energy_above_hull_meV_per_atom": 14, "magnetic_order": "ferromagnetic", "kind_of_order_is_decided_in_this_method": false}, "notes_on_the_results": {"notes": ["No value is given. The ground state has moments, which a run in PBEsol didn't keep, and this calculation is of the crystal without them.", "The run's numbers follow all the same. They may be far off.", "The DFT code relaxed the crystal again in r²SCAN, where its volume is 1.0% larger. Linear response gave its harmonic phonons and their coupling to the electrons, on a mesh that stands for a supercell 17 Å wide. The electrons' smearing of 0.4 eV, with which the phonons were calculated, can hide a weak charge-density wave. For the sums over the Fermi surface, the phonons and their coupling were interpolated onto a much denser mesh.", "Coupling: λ = 0.52, with 1.02 states per eV per atom at r²SCAN's Fermi level. The density of states is averaged over much less than 0.1 eV, and a mean over that range differs from it. The phonons that couple have a logarithmic mean of 12.9 meV and a root mean square of 15.4 meV, so λ⟨ω²⟩ = 122 meV². That product goes inversely as the mass of the atoms that move, so it weighs light atoms most, and compares the strength of scattering only between crystals of like masses. The highest phonon is 26.9 meV.", "Phonons under 13.4 meV give half of λ. By wavevector, the 42% of the zone that couples most strongly gives half. The three lowest of the 18 branches give 36%. By the atoms that move, Y gives 0.14, Zr gives 0.21 and Sb gives 0.17.", "Transition: the isotropic Eliashberg equations give 1.1 K with an assumed repulsion of μ* = 0.13 at the phonons' root mean square energy, 1.9 K with 0.10 and 0.61 K with 0.16. McMillan's formula gives 1.3 K, and Allen and Dynes's 1.3 K.", "The anisotropic equations, which let the gap vary over the Fermi surface as it can in a clean crystal, and follow the density of states away from the Fermi level, give 1.4 K. At a quarter of that temperature, the middle 90% of the states at the Fermi level have gaps of 0.13 to 0.27 meV, a spread of 73% of their mean.", "The coupling makes the electrons 1 + λ = 1.52 times as heavy, and with that their heat capacity over the temperature is γ = 10.96 mJ/(mol K²) per formula unit. The bands alone give a plasma energy of E = 3.2 eV and a Fermi speed of v = 0.32 × 10⁶ m/s, in the mean over directions. Without defects, the London penetration depth is then ħc√(1 + λ)/E = 75 nm. Mitrović's fit gives a superconducting gap of Δ = 0.175 meV for the isotropic transition, and so a coherence length of ħv/(πΔ(1 + λ)) = 250 nm.", "With an eighth of the points on the mesh for the Fermi surface, λ comes out 8% lower, and the transition 0.4 K lower. That is usually mostly the coarser mesh's own error, and no error bar. The density of states on the mesh for the Fermi surface is 4% below the converged one, so λ is probably about as much too low. The figure that is given for the states at the Fermi level is the converged one, and not the mesh's. There were 2 runs, in which the phonons' mesh, the k-points and the Fermi surface's mesh stood for supercells of the following widths. At 12, 37 and 99 Å, some phonons came out imaginary between the calculated wavevectors, and λ was 0.52. The run at 17, 33 and 100 Å gave this result. Since another run had very soft or imaginary phonons, the crystal may be nearly unstable, and the result is rougher than usual. The phonons were calculated directly at none of the wavevectors that would double the primitive cell, so an instability there could be missed.", "The remaining notes are on the crystal's structure and ground state.", "The crystal lies 14 meV per atom above another structure of this formula, one from OQMD in space group P4/nmm.", "The magnetic order is undecided, since the lowest states are too close to rank with confidence. DFT often gives a metal weak moments that the real one lacks, so this one's may not be real."]}, "run_times": {"this_property": ["r²SCAN single point, 2 runs (6 atoms): 6 s (64 k-points) and 10 s (576 k-points) on 4 vCPUs (AMD EPYC).", "r²SCAN relaxation (6 atoms, 243 k-points, 5 steps): 14 s on 4 vCPUs (AMD EPYC).", "r²SCAN DFPT electron–phonon coupling with its ground state, Boltzmann resistivity and Eliashberg equations (6 atoms, 243 k-points, 9-point q-mesh, 4,608-point fine k- and q-mesh): 37 min on 16 vCPUs (AMD EPYC).", "r²SCAN DFPT electron–phonon coupling with its ground state, Boltzmann resistivity and Eliashberg equations (6 atoms, 200 k-points, 25-point q-mesh, 5,400-point fine k- and q-mesh): 30 min on 60 vCPUs (AMD EPYC).", "Together these used 40 vCPU-hours."]}}